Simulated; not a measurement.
{"formula": "Ba2Mg2P3", "space_group": "C2/m", "property": "surface energy and band edges", "of": {"face": "(0 0 1)", "terminations": ["P, with Ba at 0.74 Å beneath it as cut", "P, with Mg at 1.08 Å and Ba at 1.18 Å beneath it as cut"]}, "method": {"name": "r²SCAN+rVV10 on a slab, with HSE06 for the band edges that are marked so", "program": "dft", "known_error": "In our tests on ten faces, ionisation energies were on average 0.4 eV off in HSE06 and 0.8 in r²SCAN, and up to 1.1 and 1.7 too low (MgO), and seven faces' affinities 0.3 and 0.4 eV off on average, and up to 0.9 and 1.2; the surface energy is untested."}, "notes": ["The cut breaks 13.5 Ba–P (3.30 to 3.32 Å) and 2.7 Mg–P (2.83 Å) bonds per nm², for the two new faces together.", "The slab's two sides differ, so its energy and stress are their means, and any pair of numbers is in the order of the terminations.", "The slab is bare and stoichiometric. A learned potential (PET-OMat) chose its cut and starting positions, from which r²SCAN+rVV10 relaxed it, with its middle held. A reconstruction may have been missed."], "caution": "Some of these results are doubtful; see the notes after them.", "values": {"mean_surface_energy_J_per_m2": 0.87, "ionisation_energy_eV": [2.96, 4.53], "electron_affinity_eV": [2.4, 3.97], "ionisation_energy_hse06_eV": [3.15, 4.73], "electron_affinity_hse06_eV": [2.22, 3.8], "mean_tensile_surface_stress_averaged_over_directions_N_per_m": -0.4, "outer_atoms_move_out_from_slab_middle_A": [{"P": -0.18}, {"P": -0.03}]}, "structure": {"cell": {"a": 16.859, "b": 4.404, "c": 12.361, "beta": 126.41}, "sites": [["Ba", "4i", 0.1146, 0, 0.4621], ["Ba", "4i", 0.2272, 0, 0.8285], ["Mg", "4i", 0.0859, 0, 0.1501], ["Mg", "4i", 0.4644, 0, 0.1821], ["P", "4i", 0.1073, 0, 0.9564], ["P", "4i", 0.3529, 0, 0.7095], ["P", "4i", 0.4385, 0, 0.3881]], "relaxed_in": "r²SCAN+rVV10", "starting_structure": "a calculated one from the Alexandria database", "slab": {"atoms": 42, "thickness_A": 29.8, "surface_cell": {"a": 4.4, "b": 8.71, "gamma": 104.6}}}, "ground_state": {"method": "r²SCAN+rVV10", "program": "dft", "energy_above_hull_meV_per_atom": 11, "magnetic_order": "none"}, "notes_on_the_results": {"notes": ["Those differ slightly, which adds to the error of any difference between the runs, and can by itself fail a check.", "The remaining notes are on the crystal's structure and ground state.", "At its size, the gap in r²SCAN+rVV10 is typically 20 to 40% too narrow, by our tests, and can be under half the real one."]}, "run_times": {"this_property": ["The learned potential PET-OMat, first guess at the structure, which DFT may not use (14 atoms): 10 s on 4 vCPUs (AMD EPYC).", "The learned potential PET-OMat, screening and relaxations of candidate slabs, 3 runs (at most 128 atoms): from 43 s (1 face) to 6.2 min (16 faces) on 16 vCPUs, summing to 7.7 min.", "r²SCAN+rVV10 relaxation in a fixed cell, 7 runs (cell with vacuum): from 25 s (28 atoms, 10 k-points, 5 steps) to 48 s (42 atoms, 15 k-points, 6 steps) on 16 vCPUs (AMD EPYC), summing to 3.8 min.", "r²SCAN+rVV10 single point, 3 runs (cell with vacuum): from 50 s (28 atoms, 10 k-points) to 2.4 min (42 atoms, 65 k-points) on 16 vCPUs (AMD EPYC), summing to 4.5 min.", "r²SCAN+rVV10 single point, 11 runs: from 10 s (14 atoms, 126 k-points) to 2.6 min (42 atoms, 91 k-points, cell with vacuum) on 16 vCPUs (AMD EPYC), summing to 6.7 min.", "r²SCAN+rVV10 single point (28 atoms, 8 k-points, cell with vacuum): 27 s on 4 vCPUs (AMD EPYC).", "r²SCAN+rVV10 single point with band energies (42 atoms, 65 k-points, bands at 21 k-points, cell with vacuum): 3.2 min on 16 vCPUs (AMD EPYC).", "HSE06 single point with band energies (14 atoms, 48 k-points, bands at 3 k-points): 26 s on 16 vCPUs (AMD EPYC).", "r²SCAN+rVV10 single point with band energies (14 atoms, 48 k-points, bands at 1 k-point): 14 s on 4 vCPUs (AMD EPYC).", "r²SCAN+rVV10 single point with band energies, 3 runs: from 6 s (14 atoms, 81 k-points, bands at 1 k-point) to 98 s (42 atoms, 28 k-points, bands at 32 k-points, cell with vacuum) on 16 vCPUs (AMD EPYC), summing to 2.5 min.", "HSE06 single point (28 atoms, 10 k-points, cell with vacuum): 34 min on 16 vCPUs (AMD EPYC).", "HSE06 single point, 2 runs (28 atoms, 8 k-points, cell with vacuum): 70 to 72 s each on 16 vCPUs (AMD EPYC).", "Together these used 17 vCPU-hours.", "These runs were for 3 cuts of its faces together."]}}